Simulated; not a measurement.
{"formula": "ErCu4Cd", "space_group": "F-43m", "property": "electric field gradients and quadrupole couplings", "method": {"name": "r²SCAN", "program": "our DFT code", "known_error": "In our tests on 74 crystals, 83 quadrupole couplings of various elements lay typically 10% from the measured ones, and within 25% four times in five, though small ones can be far off."}, "notes": ["The gradients are for atoms at rest. Vzz is the tensor's principal value of largest size. A coupling is the size of eQVzz/h, for the isotope's tabulated quadrupole moment Q (Stone, IAEA, INDC(NDS)-0833, 2021).", "In our tests on five metals of lanthanides with 4f in the core, each relaxed in both codes, our DFT code's and VASP's gradients at atoms other than the lanthanide and Pt differed by up to a quarter, and small ones and their asymmetries by more.", "Any hyperfine field from the 4f moments of Er is left out.", "The remaining notes are on the crystal's structure and ground state.", "Er is calculated as trivalent, with its 4f electrons held in the core, so their moment and levels are left out. Its PAW file is pslibrary's, regenerated with an added f projector that was set by agreement with VASP."], "values": {"sites": {"Er": {"Vzz_1e21_V_per_m2": 0.0}, "Cu": {"Vzz_1e21_V_per_m2": -5.22, "asymmetry": 0.0, "Vzz_axis": "along ⟨111⟩", "isotope": "63Cu", "quadrupole_coupling_size_MHz": 27.8, "highest_NQR_line_MHz": 13.9}, "Cd": {"Vzz_1e21_V_per_m2": 0.0}}}, "structure": {"cell": {"a": 7.107}, "sites": [["Er", "4a", 0, 0, 0], ["Cu", "16e", 0.6243, 0.6243, 0.6243], ["Cd", "4c", 0.25, 0.25, 0.25]], "relaxed_in": "r²SCAN", "starting_structure": "a measured one from the Crystallography Open Database"}, "ground_state": {"method": "r²SCAN", "program": "our DFT code", "energy_above_hull_meV_per_atom": 0, "magnetic_order_without_4f_moments": "none"}, "notes_on_the_results": {"notes": ["Among the atoms of Cu, Vzz lies along 4 different directions.", "By Löwdin's projections, Cu's d orbitals hold 9.76 electrons, and dxy + dx²−y² − (dxz + dyz)/2 − dz² is −0.01, with z along the axis of Vzz. These counts move charge from anions to cations, so they compare only between sites with like neighbours, and to about 0.03 electron. A positive imbalance makes Vzz more positive, but uneven p orbitals, which aren't counted, often outweigh it."]}, "run_times": {"this_property": ["Our DFT code, r²SCAN single point with electric field gradients, 2 runs (6 atoms): 20 s (13×13×13 k-mesh) and 30 s (16×16×16 k-mesh) on 4 vCPUs (AMD EPYC).", "Our DFT code, r²SCAN single point (6 atoms, 1,024 k-points): 22 s on 4 vCPUs (AMD EPYC).", "Together these used 4.8 vCPU-minutes."]}}